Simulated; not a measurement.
{"step": "MoCp2Cl2* + Zn(C2H5)* → MoCp2Cl* + Zn(C2H5)Cl*", "abbreviations": {"Cp": "cyclopentadienyl, C5H5"}, "face": "Mo(110)", "about": "Part of a network of reactions for the thermal atomic layer deposition of Mo on itself. The slab was cut from the crystal at rev-vdW-DF2's lattice (a = 3.149 Å), and is 6.7 Å thick, with its lowest 50% of atoms held. In rev-vdW-DF2's tests of this slab with Cl, CO and an adatom, a finer k-mesh than the energies' moved an energy of adsorption by up to 0.03 eV (1.5%), a wider cell (where the site was the same) by 0.02 eV (0.8%), and more held layers by 0.02 eV (0.9%), where the percentages are of those energies' mean size. ", "method": "Plane-wave PAW DFT in our DFT code. rev-vdW-DF2 made the structures and vibrations, from starts that learned potentials proposed, and r²SCAN+rVV10, optB88-vdW and RPBE are single points on those structures. optB88-vdW is close kin to rev-vdW-DF2, so their agreement shows little, and RPBE has no dispersion, so it binds large fragments too weakly. A star marks what is adsorbed. Each fragment is alone in its cell on a clean face, where a film that grows is crowded and rough. Energies are electronic, with no zero-point energy unless they say so. The slab is Mo100, with its lowest 50 atoms held, in a cell of 1.75 nm² by 27.5 Å, with a dipole correction. Its k-mesh is 2×2 shifted for structures and 3×3 for energies, which are extrapolated from a Gaussian smearing of 0.2 eV. Each energy had a search for lower electronic states. rev-vdW-DF2's also tested for a magnet, and the other methods have spin only where it found one. Reactants and products are each at their lowest found, and apart, from runs that aren't among those timed here. For a metal complex that any cycle doses, a whole silane, H2, O2, O3 and N2O, that is only among the forms in which it lands from the gas.", "search": "The learned potential PET-MAD began 36 scans and 80 guesses with the bonds half made, and refined the lowest.", "known_errors": ["Against 9 binding energies of H, O and small molecules on Ru, Rh and Ir, derived from measurements, the mean absolute error was 0.33 eV (29% of the mean size) in rev-vdW-DF2, 0.49 (43%) in r²SCAN+rVV10, 0.33 (29%) in optB88-vdW and 0.29 (25%) in RPBE. In rev-vdW-DF2, all of them were too strong. RPBE's error is mostly that of NH₃ and two alkanes, which it binds too weakly or not at all. In rev-vdW-DF2, 7 differences between them of over 0.2 eV (0.61 on average) were 25% off, and 100% had the right sign. So rev-vdW-DF2 missed our pass mark (0.2 eV and 25%, with differences under 50% off and 85% right in sign). Trends between faces are barely tested. No measured case had a halogen, a precursor or a large ligand, or was on Mo or a compound.", "In all 26 whole reactions that were checked against tabulated enthalpies (of metal halides, carbonyls and RuO₄), all four methods put the way from the gaseous precursor to the film too far uphill, by a mean 1.6 to 1.9 eV a molecule (47% to 57% of the mean size). Their spread doesn't show this error, and how it's shared among the steps is unknown.", "A random 162 steps were searched again on PET-MAD alone, about three times as hard and from another seed. In rev-vdW-DF2 its top was over 0.1 eV lower (about 14% of a typical barrier) in 24, and that much higher in 11. Only 10 of the lower ones were converged saddles that lead to the products, and those were at most 0.5 eV lower.", "As a test of the program alone, VASP made r²SCAN+rVV10 single points on the same structures for 1099 steps of smaller fragments without spin. Its barriers differed from our DFT code's by a mean 0.004 eV (0.6% of their mean size), and by at most 0.03."], "outcome": "Its barrier is unknown, which doesn't show that the step is slow. The search with the potential found no path from these reactants to these products.", "notes": ["Zn(C2H5)Cl* has no energy, as it relaxed to Zn(C2H5)* + Cl*.", "MoCp2Cl2* is taken as it lands from the gas, with no full bond from its Mo to the slab. A form with one may be much lower, and may be the one in which it lands on another face.", "Whatever has over nine atoms other than H is in a wider cell than the rest. Each energy is taken against its own cell's clean slab."], "doubts": ["Some of these results are doubtful; see the notes after them."], "notes_on_the_results": {"doubts": ["MoCp2Cl* has a ring that lies on the slab, and holds its Mo by only one carbon, so it's well on the way to splitting."]}, "run_times": ["a search for a fragment's poses with the learned potential PET-MAD (123 atoms): 696 s on 16 vCPUs (AMD EPYC).", "a search for a step's saddles with the learned potential PET-MAD (131 atoms): 2,394 s on 16 vCPUs (AMD EPYC)."]}